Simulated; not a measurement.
{"material": "amorphous SiO₂/largely crystalline HfO₂ with an oxide layer of 50% Ba and 50% Dy", "family": "dipole layers between amorphous silica and largely crystalline hafnia", "design": {"dopant": "Dy", "codopant": "Ba", "share": 50}, "added_cations_1e14_per_cm2": {"Ba": 3.63, "Dy": 3.63}, "method": "Learned potentials made this structure. NEP89 quenched the two films, and PET-MAD relaxed them, and then, with every mass set to 25 u, melted the middle of the stack at 5000 K, held it at 3200 K for 4.5 ps, cooled it to 1400 K in 9 ps and then to 100 K, and relaxed it. r²SCAN in our DFT code at 500 eV (PAW, Γ point, dipole correction) then relaxed it for up to 12 steps, towards 0.12 eV/Å. Atoms tagged 0 stayed where the potentials put them, and those tagged 2 moved as one body. The undoped stacks' and crystalline oxides' values were calculated beforehand in our DFT code, with the same PAW files. A threshold shift is the vacuum step of a blank, which is the same stack with a layer of HfO₂, less this stack's. The learned potential is poor for open 4f shells, so it melted Y in place of Dy, and only the DFT relaxation tells the two apart. There Dy is trivalent, with its 4f electrons held in the core, so their levels are left out of the gap.", "check_against_measurements": "This method missed its check: for six elements, differences between mean shifts were 0.32 V off, where 0.25 was allowed and predicting no change gives 0.44. That supports a large change's direction, and not its size. The other quantities are unchecked. No measured shift was compared for Ba. Measured with Dy alone, in other stacks: about −0.25 V from a 1 nm cap, of which an unknown share reached the interface (Van Elshocht et al., Journal of Vacuum Science and Technology B 27, 209, 2009).", "limits": "There is no silicon channel, gate metal or fixed charge, and the layer was put at the interface by hand. The potentials have no explicit long-range electrostatics. PET-MAD's energies favour large dipoles more than r²SCAN's do, so it probably exaggerates differences between layers. The slab's free faces can set its gap. The melt's height is fixed by an assumed volume for each oxide, which the added thickness mostly repeats.", "note": "This is one small glass. Its step scatters from glass to glass by 0.6 to 1.2 V, depending on the layer, so only the mean of many is a prediction. A state's shares are as our DFT code divides it among the atoms, and another division would give other shares.", "caution": "Some of these results are doubtful; see the notes after them.", "zero_of_the_shifts": "The blank only adds HfO₂ to HfO₂, which should shift nothing, yet its vacuum step lies 0.26 ± 0.05 V from that of the stack with no layer, for an unknown cause. So the zero of these shifts is unsure by about that much, and those from the blank were mostly more negative than the measured ones.", "threshold_shift_of_all_cells_V": {"mean": -0.98, "standard_error": 0.08, "cells": 128, "mean_from_the_stack_with_no_layer": -0.715}, "r2SCAN": {"vacuum_step_hafnia_less_silica_eV": -0.055, "slab_gap_eV": 3.932, "highest_filled_state_shares": {"O": 0.94, "Si": 0.0, "Hf": 0.05, "Ba": 0.01, "Dy": 0.0}, "lowest_empty_state_shares": {"O": 0.69, "Si": 0.15, "Hf": 0.05, "Ba": 0.06, "Dy": 0.05}, "threshold_shift_V": -1.59, "largest_force_left_eV_per_angstrom": 0.386, "dopants": {"Ba": {"effective_coordination_number": 4.97, "oxygen_bond_angstrom": 2.679, "share_of_its_oxygens_on_Si": 0.33, "share_of_its_oxygens_on_Hf": 0.61}, "Dy": {"effective_coordination_number": 5.24, "oxygen_bond_angstrom": 2.275, "share_of_its_oxygens_on_Si": 0.11, "share_of_its_oxygens_on_Hf": 0.78}}, "Si_O_Si_bridges": 46, "oxygens_on_one_Si": 4, "O_O_bonds": 0}, "structure_from_the_learned_potentials": {"cell_angstrom": [10.5, 10.5, 29.0], "elements": "O Si Si O O Si Si O O Si O O Si O O O O O Si O O O O O O O O O Si O O Si O O O Si Si O O O Si O O O Si O O Si O O Si Si Si O Si O O O O Si O O Si Si Si O Si Si O O O O O O Hf O Hf Hf O O O O Hf Hf O Hf O O O O O O Hf Hf O O Hf Hf O O Hf O O Hf Hf O O O O Hf Hf O O Hf O O Hf O O O O O Hf O O Hf O Hf O Hf O O O O Hf O O O Hf O O O O Hf O O Ba Dy Dy O Dy O O O O Ba Dy Ba O O Ba O", "tags": "011101000001011010001111010101010000000011110111101000111001010111011001112211222121221112221211221122122221111211211122121212111222221211221121111111111111111111", "positions_angstrom": [[0.079, 10.281, 7.457], [7.592, 2.965, 11.585], [6.939, 5.62, 10.48], [1.249, 3.535, 9.65], [1.404, 2.57, 7.254], [6.665, 3.166, 8.882], [5.028, 10.358, 6.822], [2.867, 2.865, 5.143], [10.083, 4.404, 7.477], [9.795, 4.608, 5.866], [2.537, 8.238, 8.226], [7.789, 2.646, 9.964], [1.362, 2.436, 5.632], [6.693, 9.24, 10.551], [4.687, 0.367, 10.892], [9.0, 10.304, 5.298], [1.174, 6.72, 10.018], [5.268, 10.115, 8.401], [1.043, 3.939, 8.053], [8.203, 4.44, 5.514], [8.705, 9.133, 8.962], [5.666, 6.26, 11.252], [1.145, 2.568, 12.304], [0.758, 9.194, 9.804], [4.459, 1.349, 6.518], [9.011, 8.337, 11.525], [0.972, 0.906, 5.242], [4.349, 8.297, 10.185], [0.024, 10.211, 5.82], [0.913, 5.393, 12.384], [4.045, 9.175, 6.289], [4.852, 2.003, 10.799], [6.815, 3.069, 7.298], [0.403, 8.743, 5.299], [2.076, 5.134, 7.659], [9.358, 0.05, 8.51], [3.682, 5.298, 7.88], [0.218, 3.483, 5.105], [10.279, 6.094, 5.416], [7.656, 1.917, 5.179], [4.257, 6.723, 10.606], [9.778, 0.309, 15.964], [7.674, 4.656, 11.577], [1.88, 1.013, 10.353], [0.621, 7.326, 6.039], [3.9, 5.644, 9.454], [3.476, 2.817, 11.128], [5.238, 9.639, 9.948], [7.802, 6.85, 9.905], [2.228, 7.192, 5.828], [10.177, 8.854, 12.537], [4.264, 2.882, 5.989], [7.805, 0.562, 6.043], [8.265, 0.832, 7.589], [0.573, 0.121, 10.525], [5.317, 2.358, 9.294], [6.499, 4.751, 9.203], [6.435, 10.212, 6.039], [4.238, 3.925, 7.247], [1.513, 6.616, 11.624], [4.31, 6.599, 7.127], [1.072, 8.039, 12.331], [3.308, 7.849, 6.837], [1.839, 2.581, 10.869], [1.114, 7.889, 8.894], [9.85, 0.884, 9.775], [7.058, 3.302, 5.727], [8.048, 8.411, 10.234], [1.267, 10.402, 14.483], [5.545, 3.432, 5.11], [0.199, 7.421, 7.623], [8.565, 2.431, 12.71], [2.188, 8.207, 19.217], [4.95, 7.375, 20.189], [4.178, 3.833, 22.369], [0.296, 3.836, 23.844], [5.689, 9.328, 19.775], [5.682, 5.488, 19.836], [5.593, 5.588, 21.886], [3.063, 5.582, 22.081], [2.737, 0.331, 23.892], [9.59, 7.567, 20.088], [6.841, 2.082, 23.47], [0.245, 2.028, 19.778], [8.315, 5.583, 22.082], [6.842, 9.081, 23.47], [2.133, 5.866, 17.741], [4.544, 2.46, 17.884], [7.305, 8.685, 18.541], [7.987, 7.331, 23.893], [5.546, 3.836, 23.841], [5.59, 2.086, 21.884], [3.186, 4.11, 18.182], [1.592, 9.08, 23.471], [6.714, 0.654, 19.176], [2.192, 8.737, 16.361], [1.592, 5.582, 23.472], [4.179, 7.333, 22.371], [9.462, 2.206, 18.18], [9.681, 5.323, 17.771], [1.592, 2.082, 23.47], [0.296, 0.335, 23.843], [4.861, 7.51, 15.922], [9.429, 3.833, 22.369], [9.428, 7.334, 22.37], [0.295, 7.337, 23.846], [0.341, 2.086, 21.886], [4.727, 9.066, 18.026], [9.56, 0.249, 20.205], [0.253, 9.057, 15.657], [8.829, 7.18, 18.279], [3.064, 9.082, 22.082], [7.378, 5.862, 18.844], [6.288, 8.693, 16.701], [7.987, 0.331, 23.892], [0.038, 3.667, 15.05], [8.397, 3.9, 18.616], [9.557, 3.679, 20.286], [2.737, 7.329, 23.894], [3.064, 2.084, 22.08], [6.841, 0.026, 16.249], [8.314, 9.083, 22.081], [3.192, 7.623, 17.645], [2.738, 3.832, 23.895], [4.125, 1.228, 14.936], [9.428, 0.333, 22.368], [4.402, 0.338, 20.273], [5.434, 2.068, 19.713], [6.768, 3.602, 19.809], [4.177, 0.333, 22.369], [5.545, 0.337, 23.842], [0.343, 5.587, 21.887], [8.314, 2.084, 22.08], [5.545, 7.336, 23.845], [0.539, 9.129, 19.742], [0.342, 9.086, 21.885], [1.688, 3.116, 18.925], [1.328, 0.382, 19.152], [6.842, 5.582, 23.471], [5.592, 9.086, 21.887], [7.665, 7.212, 16.397], [0.368, 6.682, 15.553], [7.988, 3.832, 23.894], [0.707, 5.007, 16.463], [7.232, 3.611, 16.977], [5.419, 4.073, 14.973], [2.341, 1.035, 16.928], [10.326, 1.684, 13.98], [8.59, 0.236, 17.868], [4.697, 5.615, 18.039], [6.147, 5.464, 16.357], [3.163, 6.626, 11.793], [10.045, 8.831, 17.767], [2.473, 3.776, 16.329], [5.996, 2.54, 11.838], [9.321, 5.548, 13.672], [5.784, 2.107, 15.943], [3.2, 3.812, 13.821], [4.247, 3.941, 20.157], [9.608, 8.635, 13.996], [3.516, 9.547, 13.928], [0.037, 10.391, 12.057]]}, "structure_after_r2SCAN": {"cell_angstrom": [10.5, 10.5, 29.0], "elements": "O Si Si O O Si Si O O Si O O Si O O O O O Si O O O O O O O O O Si O O Si O O O Si Si O O O Si O O O Si O O Si O O Si Si Si O Si O O O O Si O O Si Si Si O Si Si O O O O O O Hf O Hf Hf O O O O Hf Hf O Hf O O O O O O Hf Hf O O Hf Hf O O Hf O O Hf Hf O O O O Hf Hf O O Hf O O Hf O O O O O Hf O O Hf O Hf O Hf O O O O Hf O O O Hf O O O O Hf O O Ba Dy Dy O Dy O O O O Ba Dy Ba O O Ba O", "tags": "011101000001011010001111010101010000000011110111101000111001010111011001112211222121221112221211221122122221111211211122121212111222221211221121111111111111111111", "positions_angstrom": [[0.079, 10.281, 7.457], [7.6, 3.037, 11.57], [6.889, 5.663, 10.477], [1.247, 3.578, 9.635], [1.404, 2.57, 7.254], [6.679, 3.202, 8.883], [5.028, 10.358, 6.822], [2.867, 2.865, 5.143], [10.083, 4.404, 7.477], [9.795, 4.608, 5.866], [2.537, 8.238, 8.226], [7.819, 2.715, 9.95], [1.362, 2.436, 5.632], [6.686, 9.298, 10.544], [4.668, 0.404, 10.886], [9.0, 10.304, 5.298], [1.106, 6.786, 10.02], [5.268, 10.115, 8.401], [1.043, 3.939, 8.053], [8.203, 4.44, 5.514], [8.701, 9.142, 8.958], [5.606, 6.284, 11.246], [1.185, 2.686, 12.258], [0.765, 9.268, 9.75], [4.459, 1.349, 6.518], [9.006, 8.425, 11.525], [0.972, 0.906, 5.242], [4.325, 8.331, 10.195], [0.024, 10.211, 5.82], [0.728, 5.559, 12.395], [4.045, 9.175, 6.289], [4.869, 2.041, 10.776], [6.815, 3.069, 7.298], [0.403, 8.743, 5.299], [2.076, 5.134, 7.659], [9.358, 0.05, 8.51], [3.682, 5.298, 7.88], [0.218, 3.483, 5.105], [10.279, 6.094, 5.416], [7.656, 1.917, 5.179], [4.198, 6.753, 10.608], [9.704, 0.725, 15.751], [7.642, 4.718, 11.565], [1.905, 1.076, 10.301], [0.621, 7.326, 6.039], [3.872, 5.67, 9.448], [3.504, 2.875, 11.05], [5.222, 9.666, 9.956], [7.761, 6.897, 9.927], [2.228, 7.192, 5.828], [10.167, 9.022, 12.512], [4.264, 2.882, 5.989], [7.805, 0.562, 6.043], [8.265, 0.832, 7.589], [0.591, 0.197, 10.473], [5.352, 2.355, 9.27], [6.474, 4.788, 9.187], [6.435, 10.212, 6.039], [4.238, 3.925, 7.247], [1.412, 6.73, 11.634], [4.31, 6.599, 7.127], [1.055, 8.188, 12.304], [3.308, 7.849, 6.837], [1.868, 2.634, 10.836], [1.099, 7.931, 8.887], [9.861, 0.944, 9.722], [7.058, 3.302, 5.727], [8.034, 8.452, 10.246], [1.316, 10.743, 14.468], [5.545, 3.432, 5.11], [0.199, 7.421, 7.623], [8.564, 2.527, 12.703], [1.948, 8.757, 19.375], [4.579, 7.983, 19.758], [3.947, 4.468, 22.043], [0.065, 4.471, 23.517], [5.527, 9.95, 19.427], [5.5, 6.087, 19.523], [5.362, 6.223, 21.56], [2.833, 6.218, 21.755], [2.507, 0.967, 23.566], [9.35, 8.191, 19.858], [6.61, 2.717, 23.143], [0.027, 2.646, 19.427], [8.084, 6.218, 21.755], [6.611, 9.717, 23.143], [1.925, 6.367, 17.829], [4.502, 3.061, 17.565], [7.146, 9.296, 18.264], [7.756, 7.967, 23.567], [5.316, 4.471, 23.515], [5.36, 2.721, 21.558], [3.077, 4.65, 17.926], [1.362, 9.716, 23.145], [6.543, 1.236, 18.886], [2.115, 9.097, 16.506], [1.361, 6.217, 23.146], [3.948, 7.968, 22.044], [9.186, 2.798, 17.878], [9.515, 5.929, 17.516], [1.361, 2.717, 23.143], [0.066, 0.971, 23.516], [5.101, 8.267, 15.056], [9.199, 4.468, 22.043], [9.198, 7.97, 22.043], [0.065, 7.973, 23.519], [0.111, 2.722, 21.56], [4.592, 9.59, 17.633], [9.324, 0.882, 19.888], [0.277, 9.44, 15.591], [8.635, 7.74, 18.038], [2.834, 9.717, 21.755], [7.247, 6.501, 18.756], [6.194, 9.302, 16.324], [7.757, 0.967, 23.566], [-0.047, 4.069, 15.022], [8.206, 4.536, 18.292], [9.384, 4.304, 19.951], [2.506, 7.965, 23.568], [2.833, 2.72, 21.754], [6.77, 0.653, 15.983], [8.083, 9.719, 21.755], [3.007, 8.08, 17.969], [2.507, 4.467, 23.569], [4.091, 1.794, 14.695], [9.197, 0.969, 22.042], [4.196, 0.946, 19.896], [5.304, 2.661, 19.42], [6.573, 4.219, 19.482], [3.946, 0.969, 22.042], [5.315, 0.972, 23.516], [0.112, 6.223, 21.561], [8.084, 2.719, 21.753], [5.315, 7.971, 23.519], [0.248, 9.75, 19.506], [0.112, 9.721, 21.559], [1.489, 3.614, 18.424], [1.075, 0.959, 18.837], [6.612, 6.217, 23.145], [5.362, 9.721, 21.56], [7.554, 7.752, 16.192], [0.392, 7.134, 15.383], [7.757, 4.467, 23.568], [0.656, 5.497, 16.339], [7.06, 4.412, 16.621], [5.41, 4.623, 14.49], [2.605, 1.278, 16.892], [10.316, 2.015, 14.034], [8.451, 0.775, 17.586], [4.552, 6.282, 17.674], [5.874, 6.146, 15.853], [3.068, 6.647, 11.757], [9.898, 9.354, 17.562], [2.531, 4.571, 16.016], [6.02, 2.556, 11.804], [9.119, 5.847, 13.712], [5.756, 2.746, 15.614], [3.07, 4.186, 13.595], [4.056, 4.545, 19.835], [9.579, 8.949, 13.963], [3.565, 10.012, 13.689], [0.063, 10.519, 11.992]]}, "notes_on_the_results": {"known_limit": "Where our DFT code holds a lanthanide's 4f shell in the core, it uses pslibrary's PAW files with an added f projector. That projector was set by agreement with VASP, so a repeat in VASP isn't wholly independent. "}, "run_times": ["melt and quench of 2 cells with the learned potential PET-MAD, 64 runs (162 atoms): 2,044 to 5,319 s each on 4 vCPUs (AMD EPYC, Intel Xeon).", "r²SCAN relaxation in our DFT code, 128 runs (162 atoms): 120 to 1,355 s each on 16 vCPUs (AMD EPYC, Intel Xeon).", "HSE06 single point in our DFT code, 4 runs (162 atoms): 487 to 841 s each on 16 vCPUs (AMD EPYC)."]}